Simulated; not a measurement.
{"formula": "Y3AsO6", "space_group": "Cmc2_1", "property": "infrared spectrum", "method": {"name": "r²SCAN, from the harmonic vibrations at Γ and the Born charges", "program": "dft", "known_error": "In our tests of r²SCAN on 200 measured infrared and Raman lines of 41 crystals, half of the frequencies were within 1.6% and nine in ten within 7%, soft ones worst, but no intensity was compared with a measurement."}, "notes": ["By symmetry, the optical modes are 13A2, seen in Raman spectra alone; and 16A1 + 12B1 + 16B2, seen in both Raman and infrared spectra.", "Only a few kinds of bond are examined in naming a mode's motion, so it may also stretch others.", "The lines are at their harmonic, transverse frequencies, and a negative one is imaginary. Stability away from Γ wasn't calculated. Intensities are areas, averaged over directions and for a mole of the formula as it's written. A relative one has the largest as 100, and is null where symmetry forbids the line. Brackets give the direction of the field that is absorbed. Only the main shares of the kinetic energy are given.", "The remaining notes are on the crystal's structure and ground state.", "The gap in r²SCAN is typically 20 to 30% too narrow, by our tests."], "caution": "Some of these results are doubtful; see the notes after them.", "values": {"infrared_active_lines": 44, "strongest_line_cm-1": null, "as_calculated_for_the_unstable_structure": {"strongest_line_cm-1": 406, "its_intensity_km_per_mol": 807, "total_intensity_km_per_mol": 7912, "highest_polar_longitudinal_frequency_cm-1": 728, "lines": [{"frequency_cm-1": -78, "symmetry": "A2", "relative_intensity": null, "raman_active": true, "kinetic_energy": "As 53%, O 30%, Y 16%"}, {"frequency_cm-1": 76, "symmetry": "B1 (∥ a)", "relative_intensity": 0, "raman_active": true, "kinetic_energy": "As 44%, Y 31%, O 25%"}, {"frequency_cm-1": 103, "symmetry": "B1 (∥ a)", "relative_intensity": 0, "raman_active": true, "kinetic_energy": "Y 87%"}, {"frequency_cm-1": 106, "symmetry": "A1 (∥ c)", "relative_intensity": 0, "raman_active": true, "kinetic_energy": "As 40%, Y 40%, O 20%"}, {"frequency_cm-1": 111, "symmetry": "A2", "relative_intensity": null, "raman_active": true, "kinetic_energy": "Y 92%"}, {"frequency_cm-1": 118, "symmetry": "B2 (∥ b)", "relative_intensity": 2, "raman_active": true, "kinetic_energy": "Y 64%, As 20%, O 16%"}, {"frequency_cm-1": 121, "symmetry": "A1 (∥ c)", "relative_intensity": 10, "raman_active": true, "kinetic_energy": "Y 53%, As 25%, O 22%"}, {"frequency_cm-1": 133, "symmetry": "B2 (∥ b)", "relative_intensity": 10, "raman_active": true, "kinetic_energy": "As 39%, Y 37%, O 24%", "motion": "shifts AsO₃ groups"}, {"frequency_cm-1": 138, "symmetry": "A2", "relative_intensity": null, "raman_active": true, "kinetic_energy": "Y 78%"}, {"frequency_cm-1": 151, "symmetry": "A1 (∥ c)", "relative_intensity": 6, "raman_active": true, "kinetic_energy": "Y 65%, As 21%"}, {"frequency_cm-1": 153, "symmetry": "B1 (∥ a)", "relative_intensity": 0, "raman_active": true, "kinetic_energy": "Y 67%, O 29%"}, {"frequency_cm-1": 157, "symmetry": "A1 (∥ c)", "relative_intensity": 0, "raman_active": true, "kinetic_energy": "Y 83%"}, {"frequency_cm-1": 166, "symmetry": "B1 (∥ a)", "relative_intensity": 19, "raman_active": true, "kinetic_energy": "O 55%, Y 41%"}, {"frequency_cm-1": 168, "symmetry": "B2 (∥ b)", "relative_intensity": 0, "raman_active": true, "kinetic_energy": "Y 81%"}, {"frequency_cm-1": 173, "symmetry": "A2", "relative_intensity": null, "raman_active": true, "kinetic_energy": "Y 75%, O 22%"}, {"frequency_cm-1": 187, "symmetry": "A2", "relative_intensity": null, "raman_active": true, "kinetic_energy": "Y 90%"}, {"frequency_cm-1": 187, "symmetry": "B2 (∥ b)", "relative_intensity": 11, "raman_active": true, "kinetic_energy": "Y 46%, As 40%"}, {"frequency_cm-1": 210, "symmetry": "A1 (∥ c)", "relative_intensity": 7, "raman_active": true, "kinetic_energy": "Y 64%, O 25%"}, {"frequency_cm-1": 211, "symmetry": "A2", "relative_intensity": null, "raman_active": true, "kinetic_energy": "O 92%", "motion": "turns AsO₃ groups"}, {"frequency_cm-1": 235, "symmetry": "B2 (∥ b)", "relative_intensity": 8, "raman_active": true, "kinetic_energy": "Y 59%, O 31%"}, {"frequency_cm-1": 249, "symmetry": "A1 (∥ c)", "relative_intensity": 0, "raman_active": true, "kinetic_energy": "O 84%", "motion": "stretches Y–O"}, {"frequency_cm-1": 260, "symmetry": "B1 (∥ a)", "relative_intensity": 43, "raman_active": true, "kinetic_energy": "O 77%, Y 22%", "motion": "turns AsO₃ groups"}, {"frequency_cm-1": 264, "symmetry": "B2 (∥ b)", "relative_intensity": 23, "raman_active": true, "kinetic_energy": "Y 65%, O 27%"}, {"frequency_cm-1": 266, "symmetry": "A1 (∥ c)", "relative_intensity": 42, "raman_active": true, "kinetic_energy": "Y 44%, O 42%"}, {"frequency_cm-1": 271, "symmetry": "A2", "relative_intensity": null, "raman_active": true, "kinetic_energy": "O 78%, Y 22%", "motion": "stretches Y–O"}, {"frequency_cm-1": 282, "symmetry": "B1 (∥ a)", "relative_intensity": 97, "raman_active": true, "kinetic_energy": "Y 59%, O 41%"}, {"frequency_cm-1": 284, "symmetry": "B2 (∥ b)", "relative_intensity": 70, "raman_active": true, "kinetic_energy": "O 54%, Y 41%"}, {"frequency_cm-1": 299, "symmetry": "A1 (∥ c)", "relative_intensity": 38, "raman_active": true, "kinetic_energy": "O 82%", "motion": "stretches Y–O"}, {"frequency_cm-1": 307, "symmetry": "B1 (∥ a)", "relative_intensity": 0, "raman_active": true, "kinetic_energy": "O 92%", "motion": "stretches Y–O"}, {"frequency_cm-1": 326, "symmetry": "B2 (∥ b)", "relative_intensity": 0, "raman_active": true, "kinetic_energy": "O 84%"}, {"frequency_cm-1": 342, "symmetry": "A1 (∥ c)", "relative_intensity": 57, "raman_active": true, "kinetic_energy": "O 70%, Y 25%"}, {"frequency_cm-1": 344, "symmetry": "B2 (∥ b)", "relative_intensity": 0, "raman_active": true, "kinetic_energy": "O 77%, Y 18%"}, {"frequency_cm-1": 345, "symmetry": "A1 (∥ c)", "relative_intensity": 2, "raman_active": true, "kinetic_energy": "O 68%, Y 25%", "motion": "stretches Y–O"}, {"frequency_cm-1": 347, "symmetry": "A2", "relative_intensity": null, "raman_active": true, "kinetic_energy": "O 91%", "motion": "stretches Y–O"}, {"frequency_cm-1": 349, "symmetry": "B1 (∥ a)", "relative_intensity": 5, "raman_active": true, "kinetic_energy": "O 93%", "motion": "stretches Y–O"}, {"frequency_cm-1": 358, "symmetry": "A2", "relative_intensity": null, "raman_active": true, "kinetic_energy": "O 89%", "motion": "stretches Y–O"}, {"frequency_cm-1": 383, "symmetry": "B1 (∥ a)", "relative_intensity": 15, "raman_active": true, "kinetic_energy": "O 87%", "motion": "stretches Y–O"}, {"frequency_cm-1": 395, "symmetry": "A2", "relative_intensity": null, "raman_active": true, "kinetic_energy": "O 92%", "motion": "stretches Y–O"}, {"frequency_cm-1": 406, "symmetry": "A1 (∥ c)", "relative_intensity": 100, "raman_active": true, "kinetic_energy": "O 93%", "motion": "stretches Y–O"}, {"frequency_cm-1": 417, "symmetry": "B2 (∥ b)", "relative_intensity": 88, "raman_active": true, "kinetic_energy": "O 93%", "motion": "stretches Y–O"}, {"frequency_cm-1": 419, "symmetry": "B1 (∥ a)", "relative_intensity": 63, "raman_active": true, "kinetic_energy": "O 93%", "motion": "stretches Y–O"}, {"frequency_cm-1": 427, "symmetry": "B2 (∥ b)", "relative_intensity": 31, "raman_active": true, "kinetic_energy": "O 94%", "motion": "stretches Y–O"}, {"frequency_cm-1": 435, "symmetry": "A2", "relative_intensity": null, "raman_active": true, "kinetic_energy": "O 96%", "motion": "stretches Y–O"}, {"frequency_cm-1": 442, "symmetry": "A1 (∥ c)", "relative_intensity": 0, "raman_active": true, "kinetic_energy": "O 92%", "motion": "stretches Y–O"}, {"frequency_cm-1": 477, "symmetry": "B2 (∥ b)", "relative_intensity": 3, "raman_active": true, "kinetic_energy": "O 89%", "motion": "stretches Y–O"}, {"frequency_cm-1": 486, "symmetry": "A1 (∥ c)", "relative_intensity": 11, "raman_active": true, "kinetic_energy": "O 88%", "motion": "bends AsO₃ groups"}, {"frequency_cm-1": 509, "symmetry": "A2", "relative_intensity": null, "raman_active": true, "kinetic_energy": "O 97%", "motion": "stretches Y–O"}, {"frequency_cm-1": 515, "symmetry": "B1 (∥ a)", "relative_intensity": 29, "raman_active": true, "kinetic_energy": "O 89%", "motion": "stretches Y–O"}, {"frequency_cm-1": 528, "symmetry": "A1 (∥ c)", "relative_intensity": 6, "raman_active": true, "kinetic_energy": "O 87%", "motion": "stretches As–O antisymmetrically"}, {"frequency_cm-1": 533, "symmetry": "B2 (∥ b)", "relative_intensity": 18, "raman_active": true, "kinetic_energy": "O 90%"}, {"frequency_cm-1": 543, "symmetry": "B2 (∥ b)", "relative_intensity": 46, "raman_active": true, "kinetic_energy": "O 95%", "motion": "stretches Y–O"}, {"frequency_cm-1": 577, "symmetry": "B2 (∥ b)", "relative_intensity": 19, "raman_active": true, "kinetic_energy": "O 92%", "motion": "stretches Y–O"}, {"frequency_cm-1": 591, "symmetry": "A1 (∥ c)", "relative_intensity": 11, "raman_active": true, "kinetic_energy": "O 92%", "motion": "stretches Y–O"}, {"frequency_cm-1": 603, "symmetry": "B1 (∥ a)", "relative_intensity": 65, "raman_active": true, "kinetic_energy": "O 88%", "motion": "stretches As–O antisymmetrically"}, {"frequency_cm-1": 645, "symmetry": "A2", "relative_intensity": null, "raman_active": true, "kinetic_energy": "O 87%", "motion": "stretches As–O antisymmetrically"}, {"frequency_cm-1": 684, "symmetry": "A1 (∥ c)", "relative_intensity": 10, "raman_active": true, "kinetic_energy": "O 90%", "motion": "stretches As–O"}, {"frequency_cm-1": 702, "symmetry": "B2 (∥ b)", "relative_intensity": 16, "raman_active": true, "kinetic_energy": "O 91%", "motion": "stretches As–O symmetrically"}]}}, "structure": {"cell": {"a": 8.775, "b": 11.015, "c": 5.864}, "sites": [["Y", "4a", 0, 0.0973, 0], ["Y", "8b", 0.1952, 0.3924, 0.0406], ["As", "4a", 0, 0.3243, 0.5922], ["O", "4a", 0, 0.279, 0.1281], ["O", "4a", 0, 0.4611, 0.7704], ["O", "8b", 0.1536, 0.2447, 0.7266], ["O", "8b", 0.1637, 0.0133, 0.2692]], "relaxed_in": "r²SCAN", "starting_structure": "a calculated one from the Alexandria database"}, "ground_state": {"method": "r²SCAN", "program": "dft", "energy_above_hull_meV_per_atom": 72, "magnetic_order": "none"}, "notes_on_the_results": {"notes": ["The second strongest line, at 282 cm⁻¹, is 97% as strong as the strongest, so a small error could make them change places. No line or strength counts as a value, since the structure is unstable.", "The Born charges, as means over directions and each element's atoms, are 3.77 for Y, 2.56 for As and −2.31 for O. A line's dipole needn't follow from the mean Born charges, since their principal values run from −3.16 to −1.34 for O.", "An imaginary frequency means that in r²SCAN the crystal would distort along that vibration. Moving the atoms along the vibration at 78i cm⁻¹ would lower the space group to P2_1."]}, "run_times": {"this_property": ["r²SCAN DFPT Γ-point phonons, permittivity and Born charges with their ground state (20 atoms, 36 k-points, further k-points of its own for the field's response): 46 s on 16 vCPUs (AMD EPYC)."]}}